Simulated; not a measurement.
{"material": "amorphous SiO₂/largely crystalline HfO₂ with an oxide layer of 75% Ge and 25% Y", "family": "dipole layers between amorphous silica and largely crystalline hafnia", "design": {"dopant": "Ge", "codopant": "Y", "share": 25}, "added_cations_1e14_per_cm2": {"Ge": 5.44, "Y": 1.81}, "method": "Learned potentials made this structure. NEP89 quenched the two films, and PET-MAD relaxed them, and then, with every mass set to 25 u, melted the middle of the stack at 5000 K, held it at 3200 K for 4.5 ps, cooled it to 1400 K in 9 ps and then to 100 K, and relaxed it. r²SCAN at 500 eV (PAW, Γ point, dipole correction) then relaxed it for up to 12 steps, towards 0.12 eV/Å. Atoms tagged 0 stayed where the potentials put them, and those tagged 2 moved as one body. The undoped stacks' and crystalline oxides' values were calculated beforehand in the DFT code, with the same PAW files. A threshold shift is the vacuum step of a blank, which is the same stack with a layer of HfO₂, less this stack's.", "check_against_measurements": "This method missed its check: for six elements, differences between mean shifts were 0.32 V off, where 0.25 was allowed and predicting no change gives 0.44. That supports a large change's direction, and not its size. The other quantities are unchecked. No measured shift was compared for Ge. Measured with Y alone, in other stacks: −0.14 V for 0.1 nm of its oxide, and −0.22 V for 0.7 nm (Zheng et al., IEEE Transactions on Electron Devices, 2022).", "limits": "There is no silicon channel, gate metal or fixed charge, and the layer was put at the interface by hand. The potentials have no explicit long-range electrostatics. PET-MAD's energies favour large dipoles more than r²SCAN's do, so it probably exaggerates differences between layers. The slab's free faces can set its gap. The melt's height is fixed by an assumed volume for each oxide, which the added thickness mostly repeats.", "note": "This is one small glass. Its step scatters from glass to glass by 0.6 to 1.2 V, depending on the layer, so only the mean of many is a prediction. A state's shares are as the DFT code divides it among the atoms, and another division would give other shares.", "zero_of_the_shifts": "The blank only adds HfO₂ to HfO₂, which should shift nothing, yet its vacuum step lies 0.26 ± 0.05 V from that of the stack with no layer, for an unknown cause. So the zero of these shifts is unsure by about that much, and those from the blank were mostly more negative than the measured ones. This layer's mean shift is negative from the blank and positive from the stack with no layer, so the calculation doesn't show which way it moves a threshold.", "threshold_shift_of_all_cells_V": {"mean": -0.084, "standard_error": 0.071, "cells": 126, "mean_from_the_stack_with_no_layer": 0.177}, "r2SCAN": {"vacuum_step_hafnia_less_silica_eV": -1.665, "slab_gap_eV": 3.94, "highest_filled_state_shares": {"O": 0.95, "Si": 0.0, "Hf": 0.05, "Ge": 0.0, "Y": 0.0}, "lowest_empty_state_shares": {"O": 0.61, "Si": 0.02, "Hf": 0.13, "Ge": 0.23, "Y": 0.01}, "threshold_shift_V": -0.193, "largest_force_left_eV_per_angstrom": 0.114, "dopants": {"Ge": {"effective_coordination_number": 4.12, "oxygen_bond_angstrom": 1.767, "share_of_its_oxygens_on_Si": 0.25, "share_of_its_oxygens_on_Hf": 0.55}, "Y": {"effective_coordination_number": 4.87, "oxygen_bond_angstrom": 2.241, "share_of_its_oxygens_on_Si": 0.27, "share_of_its_oxygens_on_Hf": 0.73}}, "Si_O_Si_bridges": 43, "oxygens_on_one_Si": 10, "O_O_bonds": 0}, "structure_from_the_learned_potentials": {"cell_angstrom": [10.5, 10.5, 29.0], "elements": "O O Si O Si O O O O O Si Si O O O O O O O Si O O Si O O O O O Si O O O O Si O Si O Si O O Si O O O Si O O O Si O Si Si Si Si Si O O O O O O O O O Si Si Si Si O Si O Si Hf O O O Hf Hf O O O O O O Hf Hf O O O O O O O O O O O O O O O Hf Hf O O Hf Hf O O Hf Hf O O O Hf O O Hf Hf Hf O Hf O O O O O Hf O O Hf Hf O Hf O O O O Hf Hf O O Hf Hf O O O Ge Ge O O O Ge Y O O Ge O O Ge O O O Ge Y O O", "tags": "00010011011110000011101100110101000001010110010010111111110011111000000011221221212122212111122122222211211112222122112211212112221121111212111211111111111111111111111", "positions_angstrom": [[3.497, 2.172, 6.268], [4.709, 10.22, 8.595], [0.591, 2.062, 8.63], [7.401, 2.508, 9.278], [2.102, 1.363, 6.278], [1.678, 7.81, 5.17], [0.884, 2.126, 10.216], [4.093, 4.389, 12.424], [9.574, 1.588, 8.286], [8.79, 0.395, 10.389], [6.928, 3.974, 9.706], [9.374, 5.157, 11.42], [5.677, 3.706, 10.67], [1.025, 2.388, 5.613], [9.637, 4.157, 6.361], [4.038, 8.484, 5.822], [7.383, 0.137, 8.237], [5.687, 0.768, 6.428], [5.2, 8.261, 10.369], [4.579, 5.88, 11.962], [9.952, 6.372, 10.522], [10.448, 8.305, 8.903], [4.725, 1.052, 9.656], [8.177, 4.531, 10.544], [1.365, 6.654, 7.551], [8.922, 6.267, 7.982], [5.679, 10.342, 13.761], [2.406, 8.087, 9.801], [2.509, 8.99, 5.928], [7.791, 7.656, 9.841], [2.26, 10.498, 5.403], [3.739, 1.958, 10.653], [4.19, 7.248, 8.199], [8.236, 1.189, 9.105], [9.948, 6.637, 5.635], [6.011, 10.142, 7.569], [7.526, 5.428, 5.941], [3.916, 7.485, 9.755], [5.747, 3.474, 6.343], [6.144, 6.218, 11.597], [4.978, 2.168, 6.882], [4.225, 6.955, 13.144], [0.055, 4.118, 11.745], [4.911, 2.234, 8.526], [9.001, 5.64, 6.49], [3.131, 8.73, 15.171], [5.216, 6.1, 6.303], [1.629, 1.094, 7.826], [0.725, 2.627, 11.765], [0.963, 3.523, 7.99], [6.615, 7.703, 10.995], [9.261, 7.192, 9.284], [6.053, 0.745, 12.462], [4.548, 3.038, 11.622], [6.519, 3.608, 16.26], [3.751, 6.115, 10.594], [7.101, 8.596, 12.199], [2.012, 2.539, 12.711], [6.573, 4.87, 8.396], [2.074, 9.091, 7.481], [7.653, 0.939, 12.623], [5.766, 0.516, 10.844], [10.085, 1.639, 12.392], [5.18, 2.106, 12.811], [9.055, 0.503, 11.954], [6.244, 4.941, 6.789], [4.938, 7.596, 6.831], [1.471, 7.997, 8.476], [6.199, 8.6, 7.103], [1.042, 6.544, 5.952], [1.518, 5.007, 5.668], [0.704, 3.779, 6.388], [6.467, 6.884, 16.845], [2.806, 2.123, 18.521], [6.382, 6.519, 22.015], [9.882, 3.996, 21.825], [0.884, 1.201, 18.727], [8.131, 5.404, 22.307], [8.127, 9.283, 23.76], [7.777, 10.449, 20.073], [6.382, 3.995, 21.823], [8.15, 5.214, 20.166], [2.881, 6.518, 22.016], [4.291, 0.918, 16.188], [4.631, 5.405, 22.307], [1.13, 0.156, 22.292], [8.134, 6.844, 23.827], [8.724, 5.736, 12.82], [9.88, 1.276, 22.007], [0.337, 2.138, 15.512], [6.222, 10.332, 17.919], [8.224, 2.796, 19.582], [4.938, 3.799, 15.928], [4.629, 9.284, 23.764], [4.631, 6.843, 23.83], [1.202, 5.178, 20.119], [6.378, 9.247, 21.811], [4.629, 4.03, 23.776], [9.881, 6.521, 22.005], [4.629, 1.588, 23.821], [9.881, 9.25, 21.809], [6.382, 7.994, 23.397], [4.436, 0.961, 18.243], [7.034, 7.645, 18.516], [2.881, 9.245, 21.81], [6.506, 4.096, 19.641], [9.873, 4.1, 19.658], [10.323, 5.466, 17.975], [1.42, 10.406, 20.059], [1.13, 5.404, 22.306], [9.881, 7.992, 23.392], [1.132, 4.03, 23.778], [1.13, 1.588, 23.823], [2.473, 3.521, 15.925], [2.881, 7.993, 23.398], [2.88, 1.271, 22.005], [4.672, 7.814, 20.011], [0.573, 3.96, 16.418], [9.881, 2.737, 23.405], [6.38, 2.737, 23.403], [8.133, 0.087, 15.27], [7.736, 1.188, 18.54], [8.13, 4.03, 23.779], [6.834, 4.668, 17.514], [2.879, 3.994, 21.822], [4.577, 4.68, 20.025], [4.577, 10.45, 20.077], [4.629, 0.155, 22.291], [1.126, 6.843, 23.827], [6.38, 1.271, 22.009], [6.238, 9.016, 19.7], [3.01, 8.821, 19.874], [8.13, 1.588, 23.825], [10.067, 0.313, 15.789], [3.491, 9.443, 17.955], [5.759, 2.299, 18.98], [0.953, 2.666, 20.143], [1.129, 9.283, 23.763], [6.118, 0.128, 15.722], [8.13, 0.158, 22.292], [2.574, 5.797, 15.028], [2.46, 5.016, 17.896], [2.698, 3.822, 19.752], [2.881, 2.737, 23.401], [7.799, 6.607, 15.266], [10.011, 8.78, 14.999], [4.593, 6.335, 16.758], [8.511, 5.211, 14.478], [1.262, 6.397, 18.375], [6.903, 2.054, 16.611], [1.342, 10.416, 16.925], [9.65, 9.546, 12.496], [2.337, 8.958, 16.721], [7.864, 8.59, 14.142], [10.356, 2.969, 17.978], [6.285, 8.622, 15.811], [3.586, 4.954, 16.26], [1.525, 7.777, 13.109], [1.472, 7.465, 16.934], [2.868, 7.281, 14.18], [1.514, 7.63, 19.531], [10.081, 4.881, 15.044], [9.524, 0.554, 17.787], [0.507, 9.103, 13.578], [2.543, 1.758, 14.632], [7.368, 3.959, 14.899], [1.169, 0.071, 14.217]]}, "structure_after_r2SCAN": {"cell_angstrom": [10.5, 10.5, 29.0], "elements": "O O Si O Si O O O O O Si Si O O O O O O O Si O O Si O O O O O Si O O O O Si O Si O Si O O Si O O O Si O O O Si O Si Si Si Si Si O O O O O O O O O Si Si Si Si O Si O Si Hf O O O Hf Hf O O O O O O Hf Hf O O O O O O O O O O O O O O O Hf Hf O O Hf Hf O O Hf Hf O O O Hf O O Hf Hf Hf O Hf O O O O O Hf O O Hf Hf O Hf O O O O Hf Hf O O Hf Hf O O O Ge Ge O O O Ge Y O O Ge O O Ge O O O Ge Y O O", "tags": "00010011011110000011101100110101000001010110010010111111110011111000000011221221212122212111122122222211211112222122112211212112221121111212111211111111111111111111111", "positions_angstrom": [[3.497, 2.172, 6.268], [4.709, 10.22, 8.595], [0.591, 2.062, 8.63], [7.393, 2.498, 9.289], [2.102, 1.363, 6.278], [1.678, 7.81, 5.17], [0.881, 2.11, 10.211], [4.091, 4.388, 12.408], [9.574, 1.588, 8.286], [8.774, 0.385, 10.384], [6.926, 3.97, 9.7], [9.37, 5.157, 11.401], [5.667, 3.715, 10.652], [1.025, 2.388, 5.613], [9.637, 4.157, 6.361], [4.038, 8.484, 5.822], [7.383, 0.137, 8.237], [5.687, 0.768, 6.428], [5.181, 8.258, 10.369], [4.573, 5.872, 11.929], [9.952, 6.368, 10.508], [10.448, 8.305, 8.903], [4.724, 1.05, 9.644], [8.174, 4.527, 10.532], [1.365, 6.654, 7.551], [8.922, 6.267, 7.982], [5.616, 10.324, 13.697], [2.405, 8.091, 9.8], [2.509, 8.99, 5.928], [7.789, 7.655, 9.832], [2.26, 10.498, 5.403], [3.737, 1.945, 10.642], [4.19, 7.248, 8.199], [8.236, 1.189, 9.105], [9.948, 6.637, 5.635], [6.011, 10.142, 7.569], [7.526, 5.428, 5.941], [3.906, 7.479, 9.748], [5.747, 3.474, 6.343], [6.137, 6.223, 11.577], [4.978, 2.168, 6.882], [4.194, 6.962, 13.09], [0.041, 4.111, 11.73], [4.911, 2.234, 8.526], [9.001, 5.64, 6.49], [3.077, 8.687, 15.104], [5.216, 6.1, 6.303], [1.629, 1.094, 7.826], [0.704, 2.62, 11.75], [0.963, 3.523, 7.99], [6.606, 7.706, 10.973], [9.263, 7.195, 9.276], [6.038, 0.743, 12.431], [4.54, 3.04, 11.601], [6.442, 3.572, 16.167], [3.752, 6.088, 10.554], [7.087, 8.613, 12.168], [2.001, 2.526, 12.676], [6.573, 4.87, 8.396], [2.074, 9.091, 7.481], [7.634, 0.935, 12.62], [5.766, 0.508, 10.822], [10.056, 1.642, 12.376], [5.192, 2.114, 12.781], [9.032, 0.497, 11.946], [6.244, 4.941, 6.789], [4.938, 7.596, 6.831], [1.471, 7.997, 8.476], [6.199, 8.6, 7.103], [1.042, 6.544, 5.952], [1.518, 5.007, 5.668], [0.704, 3.779, 6.388], [6.374, 6.839, 16.77], [2.731, 2.103, 18.464], [6.296, 6.493, 21.935], [9.796, 3.97, 21.745], [0.813, 1.186, 18.674], [8.046, 5.378, 22.227], [8.042, 9.257, 23.681], [7.695, 10.427, 19.994], [6.296, 3.969, 21.743], [8.059, 5.189, 20.08], [2.796, 6.492, 21.936], [4.22, 0.89, 16.13], [4.545, 5.379, 22.227], [1.044, 0.13, 22.213], [8.049, 6.818, 23.747], [8.705, 5.742, 12.789], [9.795, 1.25, 21.927], [0.269, 2.096, 15.479], [6.139, 10.301, 17.852], [8.134, 2.767, 19.512], [4.871, 3.771, 15.808], [4.543, 9.258, 23.685], [4.546, 6.817, 23.75], [1.112, 5.152, 20.04], [6.293, 9.221, 21.731], [4.544, 4.004, 23.696], [9.796, 6.495, 21.925], [4.543, 1.562, 23.742], [9.796, 9.224, 21.729], [6.296, 7.968, 23.318], [4.354, 0.939, 18.175], [6.924, 7.608, 18.436], [2.796, 9.219, 21.731], [6.42, 4.069, 19.557], [9.779, 4.086, 19.579], [10.221, 5.445, 17.891], [1.347, 10.384, 19.99], [1.044, 5.378, 22.226], [9.796, 7.966, 23.312], [1.046, 4.004, 23.698], [1.045, 1.562, 23.744], [2.403, 3.469, 15.861], [2.796, 7.967, 23.318], [2.795, 1.245, 21.926], [4.587, 7.795, 19.958], [0.506, 3.909, 16.366], [9.796, 2.711, 23.325], [6.295, 2.711, 23.323], [8.059, 0.032, 15.24], [7.656, 1.163, 18.466], [8.044, 4.004, 23.699], [6.751, 4.629, 17.421], [2.794, 3.968, 21.742], [4.491, 4.65, 19.948], [4.492, 10.423, 19.999], [4.544, 0.129, 22.211], [1.041, 6.817, 23.747], [6.295, 1.245, 21.929], [6.155, 8.987, 19.624], [2.926, 8.793, 19.798], [8.045, 1.562, 23.746], [9.992, 0.279, 15.746], [3.426, 9.405, 17.883], [5.678, 2.274, 18.891], [0.869, 2.642, 20.079], [1.044, 9.257, 23.684], [6.042, 0.079, 15.658], [8.045, 0.132, 22.212], [2.519, 5.737, 14.916], [2.362, 4.994, 17.798], [2.608, 3.817, 19.67], [2.795, 2.711, 23.321], [7.733, 6.569, 15.22], [9.967, 8.75, 14.952], [4.5, 6.291, 16.69], [8.451, 5.181, 14.427], [1.162, 6.377, 18.249], [6.829, 2.026, 16.534], [1.274, 10.373, 16.871], [9.621, 9.54, 12.464], [2.272, 8.924, 16.648], [7.832, 8.544, 14.114], [10.268, 2.947, 17.929], [6.213, 8.577, 15.74], [3.511, 4.908, 16.161], [1.464, 7.74, 13.058], [1.384, 7.438, 16.819], [2.815, 7.241, 14.108], [1.457, 7.584, 19.418], [10.014, 4.843, 15.005], [9.454, 0.548, 17.722], [0.47, 9.078, 13.536], [2.509, 1.709, 14.59], [7.315, 3.918, 14.82], [1.128, 0.044, 14.168]]}, "run_times": ["melt and quench of 2 cells with the learned potential PET-MAD, 64 runs (167 atoms): 2,322 to 6,673 s each on 4 vCPUs (AMD EPYC, Intel Xeon).", "r²SCAN relaxation, 127 runs (167 atoms): 107 to 737 s each on 16 vCPUs (AMD EPYC, Intel Xeon).", "HSE06 single point, 4 runs (167 atoms): 471 to 529 s each on 16 vCPUs (AMD EPYC)."]}